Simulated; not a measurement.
{"defect": "P in place of C", "passivant": "H", "place": "2.1 Å into the 4H-SiC from interface 1, 4H-SiC(11-20) under SiO₂", "stack": "SiO₂ on 4H-SiC(11-20)", "series": ["H beside an impurity on one C site of 4H-SiC (at C132) in a stack of SiO₂ on 4H-SiC(11-20), by the impurity"], "model": "The clean cell has 247 atoms and is 10.7 × 10.1 Å in the plane. It repeats 15 Å of 4H-SiC and 11 Å of amorphous SiO₂, with no vacuum. In the plane the 4H-SiC has r²SCAN's lattice constant (a = 3.078 Å). The film is one small, fully bonded network of about 2.2 g/cm³, which stands in for the glass. Interface 1 has seven Si–O, four C–Si and three C–O bonds to the film. Interface 2 has seven Si–O, five C–Si and two C–O bonds to the film. The cell is one of 48 networks that were annealed by switching bonds under a model of springs, with four H atoms on chosen sorts of site. The learned potential PET-MAD relaxed the lowest, and r²SCAN chose among eight for a low energy, a clean gap, a small field in the channel and a usual density. The cell was aged until 47 anneals and pushes with PET-MAD proposed nothing that r²SCAN put 0.01 eV lower. r²SCAN then relaxed its atoms and its period. A real interface has many local structures, and this is only one.", "method": "Plane-wave PAW DFT in our DFT code, with waves that fade out about a cutoff of 510 eV and end at 561, the one k-point (¼, ¼, ¼) and 0.01 eV of Gaussian smearing. The meta-GGA r²SCAN and the screened hybrid HSE06 each relaxed all the atoms, at a fixed lattice. The learned potential PET-MAD, which knows no charge, relaxed 100 starts of the bare defect and 140 with the passivant, and proposed their forms. Rough neutral single points, and then the relaxed states' orbitals, suggested which charges could be stable with the Fermi level between about -1.6 and 4.7 eV on HSE06's scale below. No charge past ±4 was tried, nor past ±2 in a cell that differs from the clean one only by an O atom or an added H. r²SCAN relaxed the likeliest forms, and any that were built by rule, with the charge +3, +2, +1, 0, −1 or −3 when bare and +4, +3, +2, +1, 0, −1 or −2 with the passivant. In each charge that the bare defect or the passivated one held, it also relaxed any new form among the lowest two that another learned potential found from those forms and 32 or more distortions. For the bare and the passivated defect that search had two rounds, whose starts and forms are counted together, repeats included. The second had more and other distortions, and handed up to twice as many forms to r²SCAN. Since the first binding energies suggested that the two cells had settled differently, each was then also started from the other's stable states, with the passivant taken out or put in as ions. HSE06 relaxed the lowest of them, and further starts. Each charge's lowest state was then solved again with a free spin and a search for lower electronic states. A charge counts only if it stays at the defect, and its periodic images are removed by this study's own solution of Komsa and Pasquarello's model for layered dielectrics. The single points are only of the charges that HSE06 holds. So small a cell can't show a shallow level. A layer's band edges are calculated apart, in the same functional on a k-mesh, and lined up by the potential at its inner atoms. They are the bulk material's, and lack a thin layer's confinement, though a monolayer's are those of the lone sheet. A crystal's have r²SCAN's shift from spin–orbit coupling, which nothing else has, and a glass's lie in the tails of its bands. No energy has vibrations or temperature.", "known_errors": "Against 10 measured activation energies of H₂'s reaction with dangling bonds and of the H's loss, with zero-point terms, HSE06 was 0.35 eV off on average (16% of their size). That missed our marks, but beat predicting no change between like cases. The others' mean misses were: HISS 0.36 eV (17%), r²SCAN 0.39 eV (18%). At the Si and Ge of a channel, its barriers counted from H₂ in the gas were on average 0.33 eV too low (21%), and its energies to free an H atom 0.48 eV too high (18%). Some of the measured barriers count from H₂ dissolved in the oxide, which could move that first error by 0.1 eV (6%) either way. Those are all in Si, SiGe, SiC or SiO₂, and no other material's, passivant's or step's energy was checked. r²SCAN's anharmonic X–H stretches were on average 2.6% from 12 measured ones, some of them on free surfaces. That failed our check, as it did no better between like cases than predicting no change. Against 10 measured levels of dangling bonds at Si and SiC under SiO₂, HSE06 was 0.58 eV off on average (28% of the gap). That failed our check, as it did no better between like cases than predicting no change. On Si its +1/0 levels were on average 0.31 eV too low (28%), and its 0/−1 levels 0.13 eV too high (12%). On SiC those of a C adatom over a second-layer C, which may not be the measured centre, were 2.01 eV too high (62%). On the hollow site, which was tried afterwards, its +1/0 level was 0.43 eV too low (13%), and its 0/−1 level 0.92 eV too high (28%). Against 46 measured levels of main-group defects in bulk crystals, placed in the middle of such stacks' channels, HSE06 gave a value for 43, and was 0.13 eV off on average (7% of the gap). That missed our marks, but beat predicting no change between like cases. Against 24 measured levels of transition metals placed likewise, HSE06 was 0.18 eV off on average (13% of the gap). That passed our check. Against 9 measured levels in insulators, which are less surely assigned, HSE06 gave a value for 7, and was 0.54 eV off on average (8% of the insulator's calculated gap), mostly too low. That missed our marks, but beat predicting no change between like cases. Against 36 measured valence offsets at insulators, HSE06 was 0.73 eV off on average (36% of their size), mostly too low. That missed our marks, but beat predicting no change between like cases. HSE06's isotropic hyperfine couplings were a median of 22% from 9 measured ones. That missed our marks, but beat predicting no change between like cases. A 4×4 k-mesh moved r²SCAN's formation energies of seven defects by up to 0.03 eV (about 1%) in a stack on Si that is 12 Å wide, and a Si vacancy's by 0.18 eV (about 5%) in one of 11 Å. The search for forms had one round unless the method says two, and it can miss a lower one, above all in a glass. After one round, a harder search put some charge over 0.1 eV lower in r²SCAN in 18 of 70 random defects, by 0.55 eV on average (19% of those formation energies) and up to 1.3. After two, a third round did so in 8 of 50 others, by 0.47 eV on average (23% of those formation energies) and up to 1.0. A state with fewer than two unpaired electrons had our DFT code's light search for lower electronic states, and its standard one lowered none of 180 such states. In 139 defects, VASP's r²SCAN levels on the same structures differed by 0.02 eV on average (0.8% of the first layer's HSE06 gap). In 73 cases drawn at random, a wider search from another seed found a passivated form over 0.1 eV lower in r²SCAN for 21, by up to 3.44 eV (74% of its binding energy). In 69 cases, VASP's r²SCAN binding energy on the same structures differed by 0.03 eV on average (0.5%).", "notes": ["The lone interstitial: In HSE06's charge +1 it brings the new bonds Si85–H248 and C104–H248. In HSE06's charge −1 it brings the new bonds Si89–H248, Si101–H248, Si103–H248 and Si121–H248.", "With the passivant: In HSE06 these atoms have left their sites in the clean stack, by up to 1.9 Å: in charge +2, Si153. The energies and levels of such a charge include that rearrangement.", "With the passivant: In charge +1 the atoms ended in different forms in HSE06 and r²SCAN, so part of their difference is one of structure.", "With the passivant: In charge +1 it lies 0.2 Å into the 4H-SiC from interface 1, 4H-SiC(11-20) under SiO₂.", "With the passivant: At a level outside the gap of 4H-SiC, one of the two charges would in time give its carrier to those bands. It stays at the defect here, since this thin cell's gap is wider or its own atoms hold it.", "The interstitial H that some binding energies count from isn't at the named place in every charge. In HSE06 its charge −1 lies 5.3 Å into the 4H-SiC."], "conventions": "Edges, levels and orbitals count from each functional's own valence edge of 4H-SiC, where that layer comes nearest to the bare defect, though a lone interstitial inside that layer counts from the edge at its own place. A built-in field makes that edge vary with depth, which moves any energy that changes the charge. A binding energy is what it takes to remove the passivant, and a reaction energy is negative where passivation gives energy off. An energy at an edge or at mid-gap has the Fermi level there in 4H-SiC, and each defect in its lowest held charge. Atoms keep their numbers in the clean stack, added ones follow those, and z runs across the layers. Each near atom is at its periodic image nearest the defect, so a bond may cross the cell's edge. An IAO charge is an atom's charge in our DFT code's intrinsic atomic orbitals.", "band_edges_eV": {"HSE06": {"4H-SiC": {"valence": 0.0, "conduction": 3.13}, "amorphous SiO₂": {"valence": -2.4, "conduction": 5.07}}, "HISS": {"4H-SiC": {"valence": 0.0, "conduction": 3.67}, "amorphous SiO₂": {"valence": -2.72, "conduction": 5.82}}, "TASK": {"4H-SiC": {"valence": 0.0, "conduction": 2.96}, "amorphous SiO₂": {"valence": -2.22, "conduction": 6.28}}, "r²SCAN": {"4H-SiC": {"valence": 0.0, "conduction": 2.6}, "amorphous SiO₂": {"valence": -1.99, "conduction": 4.37}}, "G₀W₀ from HSE06, in the bulk crystal, on HSE06's scale, with no like correction to the defect's levels": {"known_error": "G₀W₀'s edges aren't shown to be better than the hybrids'. It has no vertex terms or vibrations, its gap of Si is 1.41 eV, or 26% over the 1.12 measured at room temperature, and a start from r²SCAN made seven crystals' gaps 6 to 15% narrower.", "4H-SiC": {"valence": -0.68, "conduction": 3.01}}}, "binding_energy_eV": {"against a free H atom": {"with both in charge +1": {"HSE06": 1.93, "HISS": 2.11, "r²SCAN": 2.05}, "with both in charge 0": {"HSE06": 2.53, "HISS": 2.53, "r²SCAN": 2.42}, "with both in charge −1": {"HSE06": 0.77, "HISS": 0.78, "r²SCAN": 0.85}, "at the valence edge": {"HSE06": 3.16, "HISS": 3.55, "r²SCAN": 2.82}, "at mid-gap": {"HSE06": 2.53, "HISS": 2.53, "r²SCAN": 2.42}, "at the conduction edge": {"HSE06": 1.7, "HISS": 1.6, "r²SCAN": 1.76}}, "against interstitial H, as found at one place 6.8 Å into the 4H-SiC": {"at the valence edge, where HSE06 gives that the charge +1": {"HSE06": 1.49, "r²SCAN": 1.52}, "at mid-gap, where HSE06 gives that the charge +1": {"HSE06": 2.42, "r²SCAN": 2.42}, "at the conduction edge, where HSE06 gives that the charge −1": {"HSE06": 0.53, "r²SCAN": 0.65}}}, "reaction_energy_at_mid-gap_eV": {"exchanging atoms with H₂ molecules": {"HSE06": -0.26, "HISS": -0.27, "r²SCAN": -0.09}}, "effect on the gap of 4H-SiC": {"bare, it has a deep level in the gap; with the passivant, it has a deep level in the gap": ["HSE06", "HISS", "TASK", "r²SCAN"]}, "lowest_held_charges_as_the_Fermi_level_rises_through_that_gap": {"bare": {"HSE06": ["+1", "0", "−1"], "HISS": ["+1", "0", "−1"], "TASK": ["+1", "0", "−1"], "r²SCAN": ["+1", "0", "−1"]}, "passivated": {"HSE06": ["+2", "0"], "HISS": ["+2", "0"], "TASK": ["+2", "0"], "r²SCAN": ["+2", "0"]}}, "charge_transition_levels_eV": {"bare": {"+1/0": {"HSE06": 1.38, "HISS": 1.56, "TASK": 1.01, "r²SCAN": 0.86}, "0/−1": {"HSE06": 2.31, "HISS": 2.75, "TASK": 1.99, "r²SCAN": 1.94}}, "passivated": {"+2/+1, which are never the lowest together in HSE06": {"HSE06": 1.23, "HISS": 1.44, "TASK": 1.02, "r²SCAN": 0.77}, "+2/0": {"HSE06": 1.01, "HISS": 1.29, "TASK": 0.68, "r²SCAN": 0.63}, "+1/0, which are never the lowest together in HSE06": {"HSE06": 0.79, "HISS": 1.14, "TASK": 0.33, "r²SCAN": 0.49}, "0/−1, which are never the lowest together in HSE06": {"HSE06": 4.06, "HISS": 4.49, "TASK": 3.84, "r²SCAN": 3.51}, "0/−2": {"HSE06": 3.45, "HISS": 3.9, "TASK": 3.19, "r²SCAN": 2.98}, "−1/−2, which are never the lowest together in HSE06": {"HSE06": 2.83, "HISS": 3.31, "TASK": 2.54, "r²SCAN": 2.45}}}, "agreement_of_the_functionals": {"spread_of_the_binding_energy_at_mid-gap": "0.11 eV, or 4% of HSE06's binding energy", "all_give_the_reaction_with_the_elements_one_sign": true}, "bare_at_mid-gap_in_HSE06": [{"charge": "0", "net_spin_moment_mu_B": 1, "atoms": [{"atom": "P248", "bonds_angstrom": {"Si141": 2.155, "Si121": 2.155, "Si131": 2.187, "Si153": 2.431}, "bond_angles_degrees": [103.3, 104.8, 105.1, 109.5, 115.2, 117.7], "iao_charge": -0.23}, {"atom": "C154", "bonds_angstrom": {"Si155": 1.81, "Si153": 1.811, "Si135": 1.826}, "bond_angles_degrees": [112.3, 120.5, 125.1], "iao_charge": -0.96, "iao_charge_in_the_clean_stack": -0.63}, {"atom": "O241", "bonds_angstrom": {"Si179": 1.626, "Si153": 1.65}, "bond_angles_degrees": [95.3], "iao_charge": -0.94, "iao_charge_in_the_clean_stack": -0.66}], "new_bonds_angstrom": {"Si121–P248": 2.16, "Si131–P248": 2.19, "Si141–P248": 2.15, "Si153–O241": 1.65, "Si153–P248": 2.43}, "broken_bonds_angstrom": {"C154–O241": 2.7}, "largest_move_of_a_host_atom_angstrom": {"within 5 Å": 1.21, "beyond": 0.83}, "hirshfeld_spins": {"C154": 0.51, "P248": 0.1}, "hyperfine_couplings_MHz": [{"atom": "P248", "isotope": "P-31", "isotropic": 352.0, "principal_values": [311.9, 319.7, 424.6]}, {"atom": "C154", "isotope": "C-13", "isotropic": 53.7, "principal_values": [-6.2, -6.1, 173.3]}, {"atom": "Si135", "isotope": "Si-29", "isotropic": 31.7, "principal_values": [30.7, 31.3, 33.2]}, {"atom": "Si155", "isotope": "Si-29", "isotropic": 31.8, "principal_values": [30.9, 31.8, 32.7]}], "localised_orbitals": [{"eV": 0.57, "spin": "up", "filling": 1.0, "share_on_the_near_atoms": 0.79, "largest_shares": {"C154": 0.31, "P248": 0.22}}, {"eV": 2.65, "spin": "down", "filling": 0.0, "share_on_the_near_atoms": 0.71, "largest_shares": {"C154": 0.44, "P248": 0.1}}], "included_correction_for_periodic_images_eV": 0.0}], "passivated_in_HSE06": [{"charge": "+2", "net_spin_moment_mu_B": 0, "atoms": [{"atom": "P248", "bonds_angstrom": {"C154": 1.919, "Si141": 2.154, "Si121": 2.182, "Si131": 2.422}, "bond_angles_degrees": [96.5, 98.4, 99.8, 100.5, 107.1, 150.1], "iao_charge": 0.12}, {"atom": "H249", "bonds_angstrom": {"C146": 1.08}, "iao_charge": 0.16}, {"atom": "C146", "bonds_angstrom": {"H249": 1.08, "Si145": 1.867, "Si133": 1.905, "Si179": 1.908}, "bond_angles_degrees": [98.3, 100.9, 102.2, 108.9, 118.3, 123.2], "iao_charge": -1.03, "iao_charge_in_the_clean_stack": -1.15}, {"atom": "Si153", "bonds_angstrom": {"O241": 1.574, "O213": 1.633, "O243": 1.65, "C154": 1.865}, "bond_angles_degrees": [93.8, 104.2, 107.8, 110.6, 112.9, 127.1], "iao_charge": 1.65, "iao_charge_in_the_clean_stack": 1.29}, {"atom": "C154", "bonds_angstrom": {"Si153": 1.865, "P248": 1.919, "Si155": 1.928, "Si135": 1.934}, "bond_angles_degrees": [80.2, 103.8, 105.6, 108.5, 111.3, 141.9], "iao_charge": -1.0, "iao_charge_in_the_clean_stack": -0.63}, {"atom": "O241", "bonds_angstrom": {"Si153": 1.574, "Si179": 1.661}, "bond_angles_degrees": [120.3], "iao_charge": -0.88, "iao_charge_in_the_clean_stack": -0.66}, {"atom": "Si168", "bonds_angstrom": {"O236": 1.584, "O213": 1.61, "O215": 1.75, "C152": 1.851}, "bond_angles_degrees": [88.8, 99.5, 109.0, 114.9, 114.9, 122.7], "iao_charge": 1.67, "iao_charge_in_the_clean_stack": 1.66}, {"atom": "O243", "bonds_angstrom": {"Si153": 1.65, "Si155": 1.666}, "bond_angles_degrees": [94.9], "iao_charge": -0.87, "iao_charge_in_the_clean_stack": -0.89}], "new_bonds_angstrom": {"Si121–P248": 2.18, "Si131–P248": 2.42, "Si141–P248": 2.15, "C146–H249": 1.08, "Si153–O241": 1.57, "Si153–O243": 1.65, "C154–P248": 1.92, "Si168–O215": 1.75}, "broken_bonds_angstrom": {"C146–Si153": 3.22, "C154–O241": 2.83, "Si168–O243": 2.99}, "largest_move_of_a_host_atom_angstrom": {"within 5 Å": 1.92, "beyond": 0.51}, "localised_orbitals": [{"eV": 1.96, "spin": "both", "filling": 0.0, "share_on_the_near_atoms": 0.69, "largest_shares": {"P248": 0.21, "Si131": 0.17, "C154": 0.14, "H249": 0.04}}], "included_correction_for_periodic_images_eV": 0.36}, {"charge": "+1", "net_spin_moment_mu_B": 1, "atoms": [{"atom": "P248", "bonds_angstrom": {"Si141": 2.161, "Si131": 2.191, "Si121": 2.193, "Si153": 2.32}, "bond_angles_degrees": [102.4, 104.5, 106.5, 112.0, 113.1, 117.0], "iao_charge": -0.23}, {"atom": "H249", "bonds_angstrom": {"O213": 0.976}, "iao_charge": 0.44}, {"atom": "C154", "bonds_angstrom": {"Si153": 1.794, "Si155": 1.812, "Si135": 1.835}, "bond_angles_degrees": [114.6, 120.4, 121.3], "iao_charge": -0.93, "iao_charge_in_the_clean_stack": -0.63}, {"atom": "O241", "bonds_angstrom": {"Si179": 1.641, "Si153": 1.66}, "bond_angles_degrees": [95.2], "iao_charge": -0.95, "iao_charge_in_the_clean_stack": -0.66}], "new_bonds_angstrom": {"Si121–P248": 2.19, "Si131–P248": 2.19, "Si141–P248": 2.16, "Si153–O241": 1.66, "Si153–P248": 2.32, "O213–H249": 0.98}, "broken_bonds_angstrom": {"C154–O241": 2.7}, "largest_move_of_a_host_atom_angstrom": {"within 5 Å": 1.26, "beyond": 0.26}, "hirshfeld_spins": {"C154": 0.54}, "hyperfine_couplings_MHz": [{"atom": "P248", "isotope": "P-31", "isotropic": 180.5, "principal_values": [153.9, 159.1, 228.5]}, {"atom": "C154", "isotope": "C-13", "isotropic": 62.8, "principal_values": [0.1, 0.3, 188.0]}, {"atom": "Si153", "isotope": "Si-29", "isotropic": 36.6, "principal_values": [35.2, 36.9, 37.6]}, {"atom": "Si155", "isotope": "Si-29", "isotropic": 32.9, "principal_values": [31.8, 33.1, 34.0]}], "localised_orbitals": [{"eV": -0.3, "spin": "up", "filling": 1.0, "share_on_the_near_atoms": 0.62, "largest_shares": {"C154": 0.32, "P248": 0.13}}, {"eV": 1.95, "spin": "down", "filling": 0.0, "share_on_the_near_atoms": 0.69, "largest_shares": {"C154": 0.48, "P248": 0.07}}], "included_correction_for_periodic_images_eV": 0.09}, {"charge": "0", "net_spin_moment_mu_B": 0, "atoms": [{"atom": "P248", "bonds_angstrom": {"Si131": 2.14, "Si141": 2.164, "Si121": 2.168, "Si153": 2.484}, "bond_angles_degrees": [102.0, 106.8, 106.9, 107.7, 114.4, 117.7], "iao_charge": -0.31}, {"atom": "H249", "bonds_angstrom": {"C154": 1.084}, "iao_charge": 0.19}, {"atom": "C154", "bonds_angstrom": {"H249": 1.084, "Si155": 1.822, "Si135": 1.839, "Si153": 1.839}, "bond_angles_degrees": [83.5, 85.9, 93.7, 112.1, 122.8, 124.6], "iao_charge": -1.09, "iao_charge_in_the_clean_stack": -0.63}, {"atom": "O241", "bonds_angstrom": {"Si179": 1.624, "Si153": 1.649}, "bond_angles_degrees": [95.6], "iao_charge": -0.94, "iao_charge_in_the_clean_stack": -0.66}], "new_bonds_angstrom": {"Si121–P248": 2.17, "Si131–P248": 2.14, "Si141–P248": 2.16, "Si153–O241": 1.65, "Si153–P248": 2.48, "C154–H249": 1.08}, "broken_bonds_angstrom": {"C154–O241": 2.74}, "largest_move_of_a_host_atom_angstrom": {"within 5 Å": 1.19, "beyond": 0.82}, "localised_orbitals": [{"eV": 0.24, "spin": "both", "filling": 1.0, "share_on_the_near_atoms": 0.72, "largest_shares": {"P248": 0.31, "C146": 0.1, "C154": 0.06}}], "included_correction_for_periodic_images_eV": 0.0, "near_atoms_angstrom": {"P248": [0.09, -1.0, -0.13], "H249": [-0.09, 1.0, 0.13], "C154": [-0.54, 1.53, 0.96], "Si153": [-0.86, 0.0, 1.93], "Si121": [-0.8, -0.29, -1.97], "Si141": [2.12, -0.26, -0.31], "C142": [1.99, 1.61, -0.33], "C122": [-0.75, 1.58, -1.9], "Si135": [-1.66, 2.19, -0.34], "Si155": [1.12, 2.2, 1.27], "O213": [0.44, -0.75, 2.64], "C146": [-2.47, -0.88, 1.38], "Si123": [1.05, 2.19, -1.86], "Si131": [0.16, -3.13, -0.26], "C114": [-2.53, -0.97, -1.84], "C152": [2.9, -0.91, 1.24], "O243": [1.86, 1.43, 2.51], "O241": [-1.56, 0.57, 3.31], "C150": [-0.72, -3.67, 1.33], "C138": [1.99, -3.53, -0.27], "Si179": [-3.05, 0.02, 2.97]}}, {"charge": "−1", "net_spin_moment_mu_B": 1, "atoms": [{"atom": "P248", "bonds_angstrom": {"Si141": 2.14, "Si121": 2.158, "Si131": 2.169, "Si153": 2.436}, "bond_angles_degrees": [103.2, 103.6, 107.9, 110.6, 113.8, 116.9], "iao_charge": -0.19}, {"atom": "H249", "bonds_angstrom": {"Si145": 1.654, "Si131": 1.839}, "bond_angles_degrees": [108.6], "iao_charge": -0.29}, {"atom": "C154", "bonds_angstrom": {"Si155": 1.808, "Si153": 1.813, "Si135": 1.827}, "bond_angles_degrees": [112.9, 120.7, 124.5], "iao_charge": -0.96, "iao_charge_in_the_clean_stack": -0.63}, {"atom": "O241", "bonds_angstrom": {"Si179": 1.629, "Si153": 1.659}, "bond_angles_degrees": [94.7], "iao_charge": -0.94, "iao_charge_in_the_clean_stack": -0.66}], "new_bonds_angstrom": {"Si121–P248": 2.16, "Si131–P248": 2.17, "Si131–H249": 1.84, "Si141–P248": 2.14, "Si145–H249": 1.65, "Si153–O241": 1.66, "Si153–P248": 2.44}, "broken_bonds_angstrom": {"C154–O241": 2.72}, "largest_move_of_a_host_atom_angstrom": {"within 5 Å": 1.21, "beyond": 0.83}, "hirshfeld_spins": {"C154": 0.51, "P248": 0.1}, "hyperfine_couplings_MHz": [{"atom": "P248", "isotope": "P-31", "isotropic": 367.6, "principal_values": [324.6, 333.2, 444.9]}, {"atom": "C154", "isotope": "C-13", "isotropic": 53.2, "principal_values": [-6.4, -6.3, 172.1]}, {"atom": "Si131", "isotope": "Si-29", "isotropic": -26.3, "principal_values": [-35.2, -22.2, -21.5]}, {"atom": "Si135", "isotope": "Si-29", "isotropic": 31.6, "principal_values": [30.5, 31.3, 33.2]}], "localised_orbitals": [{"eV": 0.78, "spin": "up", "filling": 1.0, "share_on_the_near_atoms": 0.7, "largest_shares": {"H249": 0.24, "P248": 0.09, "C130": 0.07, "C146": 0.05}}, {"eV": 0.81, "spin": "down", "filling": 1.0, "share_on_the_near_atoms": 0.7, "largest_shares": {"H249": 0.24, "P248": 0.08, "C130": 0.07, "C146": 0.05}}, {"eV": 1.11, "spin": "up", "filling": 1.0, "share_on_the_near_atoms": 0.74, "largest_shares": {"C154": 0.31, "P248": 0.21}}, {"eV": 3.18, "spin": "down", "filling": 0.0, "share_on_the_near_atoms": 0.69, "largest_shares": {"C154": 0.44, "P248": 0.1}}], "included_correction_for_periodic_images_eV": 0.1}, {"charge": "−2", "net_spin_moment_mu_B": 0, "atoms": [{"atom": "P248", "bonds_angstrom": {"Si141": 2.139, "Si131": 2.148, "Si121": 2.153, "Si153": 2.452}, "bond_angles_degrees": [102.2, 103.8, 107.5, 109.3, 115.2, 117.6], "iao_charge": -0.23}, {"atom": "H249", "bonds_angstrom": {"Si145": 1.66}, "iao_charge": -0.29}, {"atom": "C154", "bonds_angstrom": {"Si155": 1.759, "Si135": 1.765, "Si153": 1.787}, "bond_angles_degrees": [111.0, 119.2, 122.2], "iao_charge": -1.29, "iao_charge_in_the_clean_stack": -0.63}, {"atom": "O241", "bonds_angstrom": {"Si179": 1.617, "Si153": 1.679}, "bond_angles_degrees": [94.9], "iao_charge": -0.95, "iao_charge_in_the_clean_stack": -0.66}], "new_bonds_angstrom": {"Si121–P248": 2.15, "Si131–P248": 2.15, "Si141–P248": 2.14, "Si145–H249": 1.66, "Si153–O241": 1.68, "Si153–P248": 2.45}, "broken_bonds_angstrom": {"C154–O241": 2.73}, "largest_move_of_a_host_atom_angstrom": {"within 5 Å": 1.31, "beyond": 0.88}, "localised_orbitals": [{"eV": 1.33, "spin": "both", "filling": 1.0, "share_on_the_near_atoms": 0.7, "largest_shares": {"H249": 0.23, "P248": 0.09, "C130": 0.07, "C146": 0.05}}, {"eV": 2.49, "spin": "both", "filling": 1.0, "share_on_the_near_atoms": 0.72, "largest_shares": {"C154": 0.45, "P248": 0.11}}], "included_correction_for_periodic_images_eV": 0.4}], "hydrogen's_vibrations_in_r²SCAN": {"charge": "0", "stretches_with_only_that_bond's_atoms_moving_per_cm": [{"bond": "C154–H249", "length_angstrom": 1.083, "with_H": {"harmonic": 3092, "anharmonic_fundamental": 2960}, "with_D": {"harmonic": 2270, "anharmonic_fundamental": 2199}}], "harmonic_modes_of_its_H_with_all_other_atoms_held_per_cm": [996, 1093, 2999], "their_zero_point_energy_eV": {"H": 0.315, "D": 0.223}}, "higher_forms_with_the_passivant": {"charge +2": {"r²SCAN": [{"eV_higher": 0.8, "net_spin_moment_mu_B": 0, "new_bonds_angstrom": {"Si121–P248": 2.16, "Si131–P248": 2.4, "Si141–P248": 2.16, "Si153–O241": 1.6, "C154–P248": 2.01, "O243–H249": 0.98}, "broken_bonds_angstrom": {"C154–O241": 2.88}}, {"eV_higher": 0.84, "net_spin_moment_mu_B": 0, "new_bonds_angstrom": {"Si121–P248": 2.18, "Si131–P248": 2.41, "Si141–P248": 2.16, "Si153–O241": 1.59, "C154–P248": 2.02, "O213–H249": 0.98}, "broken_bonds_angstrom": {"C154–O241": 2.92}}, {"eV_higher": 1.2, "net_spin_moment_mu_B": 0, "new_bonds_angstrom": {"Si121–P248": 2.18, "Si131–P248": 2.4, "Si141–P248": 2.17, "C146–H249": 1.11, "Si153–O241": 1.6, "C154–P248": 1.99}, "broken_bonds_angstrom": {"Si133–C146": 2.63, "C154–O241": 2.89}}]}, "charge +1": {"HSE06": [{"eV_higher": 0.06, "net_spin_moment_mu_B": 1, "new_bonds_angstrom": {"Si121–P248": 2.17, "Si131–P248": 2.21, "Si141–P248": 2.14, "C146–H249": 1.09, "Si153–O241": 1.59, "Si153–O243": 1.67, "Si168–O215": 1.75}, "broken_bonds_angstrom": {"C146–Si153": 3.21, "C154–O241": 2.77, "Si168–O243": 2.87}}], "r²SCAN": [{"eV_higher": 0.29, "net_spin_moment_mu_B": 1, "new_bonds_angstrom": {"Si121–P248": 2.17, "Si131–P248": 2.16, "Si141–P248": 2.18, "Si153–O241": 1.61, "C154–H249": 1.1}, "broken_bonds_angstrom": {"C154–O241": 2.82}}, {"eV_higher": 0.45, "net_spin_moment_mu_B": 1, "new_bonds_angstrom": {"Si121–P248": 2.16, "Si131–P248": 2.18, "Si141–P248": 2.15, "Si153–O241": 1.66, "Si153–P248": 2.41, "O215–H249": 0.99}, "broken_bonds_angstrom": {"C154–O241": 2.69}}, {"eV_higher": 0.6, "net_spin_moment_mu_B": 1, "new_bonds_angstrom": {"Si121–P248": 2.18, "Si131–P248": 2.2, "Si141–P248": 2.15, "C146–H249": 1.11, "Si153–O241": 1.58, "Si153–H249": 1.84}, "broken_bonds_angstrom": {"C146–Si153": 2.49, "C154–O241": 2.81}}, {"eV_higher": 0.66, "net_spin_moment_mu_B": 1, "new_bonds_angstrom": {"Si121–P248": 2.18, "Si131–P248": 2.14, "Si141–P248": 2.19, "Si153–O241": 1.58, "Si153–O243": 1.66, "C154–H249": 1.1, "Si168–O215": 1.75}, "broken_bonds_angstrom": {"C146–Si153": 3.31, "C154–O241": 2.78, "Si168–O243": 2.94}}, {"eV_higher": 0.92, "net_spin_moment_mu_B": 1, "new_bonds_angstrom": {"Si121–P248": 2.15, "Si131–P248": 2.17, "Si141–P248": 2.16, "Si153–O241": 1.61, "Si153–H249": 1.83, "P248–H249": 1.44}, "broken_bonds_angstrom": {"C154–O241": 2.79}}]}, "charge 0": {"r²SCAN": [{"eV_higher": 0.77, "net_spin_moment_mu_B": 0, "new_bonds_angstrom": {"Si121–P248": 2.19, "Si131–P248": 2.17, "Si141–P248": 2.16, "Si153–O241": 1.69, "Si153–P248": 2.33, "O213–H249": 0.98}, "broken_bonds_angstrom": {"C154–O241": 2.73}}, {"eV_higher": 1.01, "net_spin_moment_mu_B": 0, "new_bonds_angstrom": {"Si121–P248": 2.16, "Si131–P248": 2.15, "Si141–P248": 2.14, "C146–H249": 1.11, "Si153–O241": 1.57}, "broken_bonds_angstrom": {"C146–Si153": 2.74, "C154–O241": 2.87}}, {"eV_higher": 1.12, "net_spin_moment_mu_B": 0, "new_bonds_angstrom": {"Si121–P248": 2.16, "Si131–P248": 2.16, "Si141–P248": 2.15, "Si153–O241": 1.67, "Si153–P248": 2.42, "O243–H249": 0.97}, "broken_bonds_angstrom": {"C154–O241": 2.69}}, {"eV_higher": 1.3, "net_spin_moment_mu_B": 0, "new_bonds_angstrom": {"Si121–P248": 2.15, "Si131–P248": 2.16, "Si141–P248": 2.16, "Si153–O241": 1.62, "P248–H249": 1.43}, "broken_bonds_angstrom": {"C154–O241": 2.85}}, {"eV_higher": 1.44, "net_spin_moment_mu_B": 0, "new_bonds_angstrom": {"Si121–P248": 2.15, "Si131–P248": 2.16, "Si141–P248": 2.15, "Si153–O241": 1.67, "Si153–P248": 2.44, "O215–H249": 0.99}, "broken_bonds_angstrom": {"C154–O241": 2.72}}, {"eV_higher": 1.94, "net_spin_moment_mu_B": 0, "new_bonds_angstrom": {"Si121–P248": 2.17, "Si131–P248": 2.42, "Si131–H249": 1.62, "Si141–P248": 2.14, "Si145–H249": 1.7, "Si153–O241": 1.61, "C154–P248": 1.97}, "broken_bonds_angstrom": {"C154–O241": 2.91}}, {"eV_higher": 2.98, "net_spin_moment_mu_B": 0, "new_bonds_angstrom": {"Si121–P248": 2.15, "Si131–P248": 2.13, "Si141–P248": 2.12, "Si145–H249": 1.66, "Si153–O241": 2.03, "Si153–P248": 2.13}}]}, "charge −1": {"r²SCAN": [{"eV_higher": 0.94, "net_spin_moment_mu_B": 1, "new_bonds_angstrom": {"Si121–P248": 2.15, "Si131–P248": 2.16, "Si141–P248": 2.16, "C146–H249": 1.1, "Si153–O241": 1.67}, "broken_bonds_angstrom": {"Si133–C146": 2.94, "C154–O241": 2.76}}]}, "charge −2": {"r²SCAN": [{"eV_higher": 0.62, "net_spin_moment_mu_B": 0, "new_bonds_angstrom": {"Si121–P248": 2.15, "Si121–H249": 1.83, "Si131–P248": 2.15, "Si133–H249": 1.66, "Si135–H249": 1.74, "Si141–P248": 2.14, "Si153–O241": 1.68, "Si153–P248": 2.47}, "broken_bonds_angstrom": {"C154–O241": 2.73}}, {"eV_higher": 1.34, "net_spin_moment_mu_B": 0, "new_bonds_angstrom": {"Si121–P248": 2.16, "Si131–P248": 2.16, "Si141–P248": 2.16, "C146–H249": 1.09, "Si153–O241": 1.68}, "broken_bonds_angstrom": {"Si133–C146": 3.09, "C154–O241": 2.76}}]}}, "charges_tried_and_not_held_with_the_passivant": {"r²SCAN": {"+4": "a hole lay in the stack's own filled states, wholly or in part", "+3": "a hole lay in the stack's own filled states, wholly or in part"}}, "run_times": ["r²SCAN relaxation in our DFT code, 91 runs (247 to 248 atoms): 31 to 1,106 s each on 16 vCPUs (AMD EPYC, AMD EPYC 9755, Intel Xeon, Intel Xeon 6975P-C, Intel Xeon Platinum 8488C).", "search of the defect's forms with the learned potential PET-MAD, 6 runs (247 to 248 atoms): 477 to 1,034 s each on 16 vCPUs (AMD EPYC).", "r²SCAN single point with a search for lower states in our DFT code, 12 runs (247 to 248 atoms): 78 to 239 s each on 16 vCPUs (AMD EPYC, Intel Xeon, Intel Xeon 6975P-C).", "r²SCAN rough single points on the proposed forms in our DFT code, 19 runs (247 to 248 atoms): 19 to 191 s each on 16 vCPUs (AMD EPYC, Intel Xeon).", "relaxations with a learned potential, and not DFT, 23 runs (247 to 248 atoms): 3 to 18 s each on one shared H100.", "HSE06 relaxation in our DFT code, 10 runs (247 to 248 atoms): 183 to 857 s each on 16 vCPUs (AMD EPYC, Intel Xeon).", "HSE06 single point with a search for lower states in our DFT code, 2 runs (247 to 248 atoms): 27 to 29 s each on one H200.", "HSE06 single point with a search for lower states in our DFT code, 5 runs (247 to 248 atoms): 27 to 30 s each on one H100.", "r²SCAN relaxation in our DFT code, 13 runs (247 to 248 atoms): 10 to 21 s each on one H100.", "HSE06 single point with a search for lower states in our DFT code, 5 runs (248 atoms): 635 to 3,581 s each on 16 vCPUs (AMD EPYC, Intel Xeon).", "HISS single point with a search for lower states in our DFT code, 8 runs (247 to 248 atoms): 41 to 83 s each on one H100.", "HISS single point with a search for lower states in our DFT code (247 atoms): 47 s on one H200.", "TASK single point with a search for lower states in our DFT code, 8 runs (247 to 248 atoms): 10 to 16 s each on one H100.", "TASK single point with a search for lower states in our DFT code (247 atoms): 69 s on 16 vCPUs (AMD EPYC).", "r²SCAN displacements of hydrogen in our DFT code (248 atoms): 209 s on 16 vCPUs (AMD EPYC).", "HSE06 relaxation in our DFT code, 3 runs (248 atoms): 14 to 21 s each on one H100.", "HSE06 relaxation in our DFT code, 4 runs (248 atoms): 12 to 24 s each on one H200."]}